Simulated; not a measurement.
{"formula": "Cd3PCl3", "space_group": "Pnma", "property": "Bader charges", "method": {"name": "r²SCAN+rVV10, with Bader's analysis of the density", "program": "our DFT code", "known_error": "In our tests on over 100 crystals, our DFT code's and VASP's mean charges of an element differed by 0.01 e in the median, and by about 0.3 e at most, in perchlorates, where our DFT code's match a calculation with all the electrons."}, "notes": ["Sites are numbered by element in the order of the structure's list, and are given only where an element's atoms differ by 0.05 e or more.", "A Bader charge is not an oxidation state: in a salt it's usually smaller, and in an alloy it also counts how the atoms share the space.", "Our own script averages the atoms' charges, and gives any maximum of the density on a bond between two like atoms of a non-metal or metalloid to those atoms.", "The remaining notes are on the crystal's structure and ground state.", "The gap in r²SCAN+rVV10 is typically 20 to 30% too narrow, by our tests."], "structure": {"cell": {"a": 13.053, "b": 7.916, "c": 6.973}, "sites": [["Cd", "4a", 0, 0, 0], ["Cd", "4c", 0.0863, 0.25, 0.4913], ["Cd", "4c", 0.2533, 0.25, -0.002], ["P", "4c", 0.0801, 0.25, 0.1422], ["Cl", "4c", 0.4173, 0.25, 0.8046], ["Cl", "8d", 0.1704, 0.0195, 0.6975]], "relaxed_in": "r²SCAN+rVV10", "starting_structure": "a calculated one from the Materials Cloud three-dimensional crystals database, as copied in the data set Massive Atomic Diversity"}, "values": {"mean_charges_e": {"Cd": 0.91, "P": -0.74, "Cl": -0.67}, "charges_of_unlike_sites_e": {"Cd1": 0.78, "Cd2": 0.95, "Cd3": 1.01}, "mean_basin_volumes_Å3": {"Cd": 20.5, "P": 27.2, "Cl": 29.8}}, "ground_state": {"method": "r²SCAN+rVV10", "program": "our DFT code", "energy_above_hull_meV_per_atom": 6, "magnetic_order": "none"}, "run_times": {"this_property": ["Our DFT code, r²SCAN+rVV10 single point with Bader charges (28 atoms, 72 k-points): 33 s on 16 vCPUs (AMD EPYC)."]}}